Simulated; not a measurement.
{"formula": "InSn(BF4)F2", "space_group": "C2", "property": "relaxed structure and formation energy", "method": {"name": "r²SCAN+rVV10", "program": "dft", "known_error": "On layered crystals in our tests, it missed measured formation enthalpies by 0.08 eV per atom and volumes by 1.9% on average; but in 131 F-rich crystals, r²SCAN+rVV10, mostly without a U, made every volume smaller than the measured one, by 6% on average. Its competing phases and elements may have used any of our builds. Put on one zero, their energies agreed within 0.13 meV per atom in nine of ten, but about one magnetic run in fifty ended in another state."}, "notes": ["The values with spin–orbit coupling rest on a further run, with no atom moved. All the others leave it out.", "The hull is built from a list of measured and predicted phases of these elements, in the same method. Most of those were relaxed by a learned potential and then loosely by DFT, which in a few left the potential's cell as it was.", "A label such as F1 counts that element's sites, in the structure's order.", "Our list of phases has no other structure of this formula, so none was compared.", "The gap of a halide in r²SCAN+rVV10 is typically 25 to 35% too narrow, by our tests."], "caution": "Some of these results are doubtful; see the notes after them.", "values": {"formation_energy_eV_per_atom": -2.572, "energy_above_hull_meV_per_atom": 79, "cohesive_energy_eV_per_atom": 4.54, "band_gap_eV": 3.11, "gap_is_direct": false, "least_direct_gap_eV": 3.68, "density_g_per_cm3": 3.42, "volume_Å3_per_atom": 19.32, "magnetic_order": "none", "formation_energy_with_spin_orbit_eV_per_atom": -2.566, "band_gap_with_spin_orbit_eV": 3.08, "least_direct_gap_with_spin_orbit_eV": 3.64, "dimensions_of_bonding": 2, "is_polar": true, "nearest_neighbours_Å": {"B–F": 1.39, "Sn–F": 2.04, "In–F": 2.25}, "neighbours": {"In": "2 F at 2.25 Å (81° apart) [2 more F at 3.23 Å]", "Sn": "4 F (2 at 2.04 and 2 at 2.43 Å, the nearest two 84° apart) [SnF₄, all to one side, with angles of 78, 84 and 147°]", "B": "4 F (2 at 1.39 and 2 at 1.42 Å)", "F1": "1 B at 1.39 Å", "F2": "1 Sn at 2.04 Å and 1 In at 2.25 Å (Sn–F–In 146°)", "F3": "1 B at 1.42 Å and 1 Sn at 2.43 Å (B–F–Sn 120°)"}, "lowest_mixture_of_other_formulas": [{"formula": "InBF4", "space_group": "Pnma", "share_of_atoms": 0.444, "formation_energy_eV_per_atom": -2.739, "structure_is_from": "the Materials Project"}, {"formula": "Sn2(BF4)F3", "space_group": "Pnma", "share_of_atoms": 0.37, "formation_energy_eV_per_atom": -2.733, "structure_is_from": "the Materials Project"}, {"formula": "InF3", "space_group": "Pnma", "share_of_atoms": 0.148, "formation_energy_eV_per_atom": -2.841, "structure_is_by_analogy": true}, {"formula": "Sn", "share_of_atoms": 0.037}], "energy_above_that_mixture_meV_per_atom": 79}, "structure": {"cell": {"a": 6.733, "b": 13.036, "c": 5.359, "beta": 132.34}, "sites": [["In", "2a", 0, 0, 0], ["Sn", "2b", 0, 0.7475, 0.5], ["B", "2b", 0, 0.2587, 0.5], ["F", "4c", -0.0763, 0.3192, 0.2341], ["F", "4c", 0.2184, 0.6313, 0.8378], ["F", "4c", 0.2159, 0.195, 0.6059]], "relaxed_in": "r²SCAN+rVV10", "before_relaxation": {"source": "a calculated one from the Alexandria database", "space_group": "C2", "cell": {"a": 6.434, "b": 10.723, "c": 5.582, "beta": 114.15}, "sites": [["In", "2a", 0, 0, 0], ["Sn", "2b", 0, 0.7605, 0.5], ["B", "2b", 0, 0.289, 0.5], ["F", "4c", 0.0543, 0.3617, 0.3257], ["F", "4c", 0.1891, 0.629, 0.7758], ["F", "4c", 0.1908, 0.2094, 0.6459]]}}, "notes_on_the_results": {"notes": ["DFT reaches this structure both by itself and after a learned potential has taken the relaxation's first steps. No distortion of lower symmetry was looked for, except any that an order of spins or orbitals brings, so the crystal may be unstable against one.", "The crystal's relaxation moved far from the starting structure.", "Through its 4 F, Sn shares corners with 2 B. Through its 4 F, B shares corners with 2 Sn. That count leaves out In.", "The strongest bonds, judged by their lengths, form layers, and the shortest contact between those is In–F at 3.23 Å.", "The formation energy is relative to fcc In, grey Sn, α-rhombohedral B and F₂ molecules.", "The InF₃ in the mixture lies 9 meV per atom below a measured form, which is in space group R-3c (COD 1535574).", "No moments survive from a start with parallel spins.", "The band gap is indirect, from Γ to a point near k = (0.52, 0, −0.57). The least direct gap lies at a point near k = (0.36, 0, −0.43). Here k is in the reciprocal axes of the conventional cell."]}, "run_times": {"relaxation_and_ground_state": ["The learned potential PET-MAD, first guess at the structure, which DFT may not use (9 atoms): 13 s on 4 vCPUs (AMD EPYC).", "r²SCAN+rVV10 single point, 3 runs (9 atoms): from 8 s (36 k-points) to 16 s (60 k-points, spin-polarised) on 4 vCPUs (AMD EPYC), summing to 40 s.", "r²SCAN+rVV10 relaxation, 2 runs (9 atoms): 9 s (216 k-points, 2 steps) and 14 s (63 k-points, 11 steps) on 16 vCPUs (AMD EPYC).", "r²SCAN+rVV10 relaxation, 2 runs (9 atoms, 36 k-points): 10 s (2 steps) and 28 s (14 steps) on 4 vCPUs (AMD EPYC).", "r²SCAN+rVV10 single point with band energies (9 atoms, 63 k-points, bands at 120 k-points): 9 s on 16 vCPUs (AMD EPYC).", "r²SCAN+rVV10 single point with band energies, 2 runs (9 atoms, 63 k-points): 12 s (bands at 22 k-points) and 13 s (bands at 27 k-points) on 4 vCPUs (AMD EPYC).", "r²SCAN+rVV10+SOC single point with band energies (9 atoms, 36 k-points, bands at 13 k-points): 10 s on 16 vCPUs (AMD EPYC).", "Together these used 19 vCPU-minutes."]}}